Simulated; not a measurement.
{"title": "Electromigration barriers: the Sc vacancy on Al3Sc(100)", "crystal": {"formula": "Al3Sc", "structure": "L12", "space group": "Pm-3m (221)", "r²SCAN conventional cell's edges in Å, and its angles": [4.087, 4.087, 4.087, 90.0, 90.0, 90.0]}, "face": "An ideal cut, bare and relaxed, with no search for a reconstruction or segregation. It has Al and Sc outermost. Of this plane's 2 ideal cuts it's the lowest in r²SCAN, at the exact composition. Those cuts are all between whole layers. A face with only part of its top layer wasn't among them, and can be lower.", "method": "Plane-wave PAW DFT, in a periodic slab of 80 atoms, 8.3 Å thick, with its lowest layers held, about 15 Å of vacuum and a dipole correction, at the perfect crystal's lattice at 0 K, with no spin–orbit coupling or zero-point energy. The learned potential PET-MAD proposed the starting structures, and gives none of the values. Structures and vibrations are r²SCAN's, without spin, with 0.25 eV of Gaussian smearing and k-points about 0.19 Å⁻¹ apart. Energies are single points on an interpolated mesh that is twice as fine, extrapolated from 0.15 eV of smearing to none, each with a search for lower electronic and magnetic states at 0.27 Å⁻¹. PBEsol and RPBE take those structures, scaled to their own volumes of the crystal. The smooth cutoff's middle is 360 eV in r²SCAN and 360 eV in the others.", "lab_check": "This method missed its lab check. The main method differed from 11 measured barriers of a metal's own adatom, on faces of Al, Cu, Ir, Rh and W, by 22% on average (9 too high), and gave no value for 1 more. Our limit for passing is 20%. Vacancies, formation energies and compounds' faces are unchecked.", "our_tests": "In r²SCAN, on pure metals, larger slabs moved 47 defects' easiest barriers on average by 5% of their mean size (0.29 eV at most, and 8 by over 10%), their formation energies by 10% (0.22 eV, and 22), and 39 activation energies by 4% (0.28 eV, and 7). Denser k-points moved barriers and activation energies by under 1% on average, and δD's prefactor by up to twofold. Compounds' faces weren't tested so. A search can miss a lower form or route. ", "about": "As this defect travels it carries 1 Sc atom the other way. A migration barrier is the highest saddle of the lowest route found on which the defect advances without end, over the lowest form that has the same atoms, which needn't lie on that route. How much it carries depends on its number too, so the activation energy adds its formation energy, with atoms taken from or given to the bulk. That is an effective energy at 300 °C, with the chemical potentials that the bulk's single defects set at the exact composition. δD is its number per area in equilibrium, with its vibrations' entropy, times its diffusion coefficient and an atom's volume, on a terrace with no steps or thermal expansion. Neither δD nor the activation energy is given where it forms for under 0.15 eV in this slab, since a face with so cheap a defect wouldn't stay as it was cut. Rates are from classical harmonic transition-state theory, with the forms in equilibrium with each other, and are poor for barriers under about 0.15 eV. All methods use r²SCAN's vibrations of all the free atoms, in which any mode under 1.0 THz counts as that, but for a saddle's unstable one. Diffusion is that of a walk on the listed hops. A hop with no prefactor of its own takes that of r²SCAN's limiting one, and a form with no vibrations of its own takes the entropy of r²SCAN's lowest. The walk's count of parallel paths can be threefold off. The temperatures stand for a working chip, an accelerated test and the hottest step in making its wiring, at zero pressure. The current's force isn't calculated here. Lengths are in Å, volumes in Å³, charges in e and moments in μB. Bader charges are rough, and are left out where the program found their basins unstable.", "search": {"about": "The potential tried hops of near atoms of either element into an empty site, and of two in a chain where one alone fell back. The defect had to stay within about 5 Å across, with at most three further misplaced atoms or empty sites, and no deeper than 1.6 Å. It sought no saddle over 7 eV. r²SCAN screened the likely hops by single points, and refined the lowest routes by climbing-image elastic bands.", "on the potential": {"forms": 4, "elastic bands": 16}, "in r²SCAN": {"single points": 9, "relaxations": 4, "elastic bands": 4}}, "supercell": [[8.1733, -8.1733, 0.0], [8.1733, 8.1733, 0.0], [0.0, 0.0, 23.0]], "top layers of the clean face, in r²SCAN": {"Al": {"mean Bader charge": -0.87}, "Sc": {"mean Bader charge": 1.32}}, "forms, with energies over each method's lowest": [{"form": 1, "energy, eV": {"r²SCAN": 0.0, "PBEsol": 0.0, "RPBE": 0.0}, "in r²SCAN": {"parts": [{"part": "Sc vacancy", "site's depth under the top": 0.0, "neighbours": {"Al": "8 at 2.83"}, "neighbours in the perfect cell": {"Al": "4 at 2.89, 4 at 2.90"}, "neighbours' mean Bader charges": {"Al": -0.47}}], "structure": {"elements, in order": "Al24Sc8Al32Sc15", "positions": [[2.0433, 2.0433, 6.5], [8.1733, -6.13, 8.5433], [2.0433, 0.0, 8.5433], [6.13, -2.0433, 6.5], [4.0866, -2.0433, 8.5433], [6.13, -4.0866, 8.5433], [6.13, 2.0433, 6.5], [4.0866, 2.0433, 8.5433], [6.13, 0.0, 8.5433], [6.13, 6.13, 6.5], [12.2599, -2.0433, 8.5433], [6.13, 4.0866, 8.5433], [10.2166, -2.0433, 6.5], [8.1733, -2.0433, 8.5433], [10.2166, -4.0866, 8.5433], [10.2166, 2.0433, 6.5], [8.1733, 2.0433, 8.5433], [10.2166, 0.0, 8.5433], [2.0433, -2.0433, 6.5], [8.1733, 6.13, 8.5433], [10.2166, 4.0866, 8.5433], [6.13, -6.13, 6.5], [12.2599, 2.0433, 8.5433], [14.3032, 0.0, 8.5433], [0.0, 0.0, 6.5], [4.0866, -4.0866, 6.5], [4.0866, 0.0, 6.5], [4.0866, 4.0866, 6.5], [8.1733, -4.0866, 6.5], [8.1733, 0.0, 6.5], [8.1733, 4.0866, 6.5], [12.2599, 0.0, 6.5], [2.0368, 2.0368, 10.6337], [8.1732, -6.1717, 12.7507], [2.0018, -0.0004, 12.7506], [1.9988, 1.999, 14.6559], [6.1263, -2.0469, 10.6223], [4.0698, -2.0407, 12.7027], [6.1327, -4.1034, 12.7028], [6.1266, -2.0467, 14.6154], [6.1262, 2.0471, 10.6224], [4.0695, 2.0403, 12.7026], [6.1242, -0.0002, 12.6865], [6.1267, 2.0465, 14.6153], [6.136, 6.1359, 10.6335], [12.277, -2.0406, 12.7027], [6.1325, 4.1033, 12.7029], [6.174, 6.1737, 14.6556], [10.2202, -2.0467, 10.6225], [8.1731, -2.0489, 12.6865], [10.2135, -4.1036, 12.7026], [10.2201, -2.0465, 14.6153], [10.2204, 2.0469, 10.6225], [8.1732, 2.0488, 12.6868], [10.2225, 0.0, 12.6862], [10.2202, 2.0465, 14.6152], [2.0373, -2.0373, 10.6338], [8.1734, 6.171, 12.7508], [10.214, 4.1035, 12.7026], [1.9993, -1.9999, 14.6555], [6.1365, -6.1364, 10.6334], [12.2773, 2.0405, 12.7024], [14.345, -0.0001, 12.7509], [6.1734, -6.1733, 14.6551], [0.0, -0.0001, 10.5968], [4.0868, -4.0866, 10.614], [4.0865, -4.0865, 14.7766], [4.0872, 0.0002, 10.6068], [4.1051, -0.0003, 14.7736], [4.0862, 4.0865, 10.6144], [4.0862, 4.0865, 14.7763], [8.1734, -4.0861, 10.6071], [8.1728, -4.0684, 14.7738], [8.1733, 0.0001, 10.616], [8.1735, -0.0001, 14.7446], [8.1733, 4.086, 10.6073], [8.1733, 4.068, 14.774], [12.2596, 0.0, 10.6067], [12.2428, 0.0002, 14.7735]]}}}, {"form": 2, "energy, eV": {"r²SCAN": 1.01, "PBEsol": 0.91, "RPBE": 0.88}, "in r²SCAN": {"parts": [{"part": "Al vacancy", "site's depth under the top": 0.1}, {"part": "Al on Sc's site", "site's depth under the top": 0.0}], "the parts' distances from each other, from an antisite's lattice site": [2.89]}}, {"form": 3, "energy, eV": {"r²SCAN": 1.85, "PBEsol": 1.79, "RPBE": 1.71}, "in r²SCAN": {"parts": [{"part": "Sc vacancy", "site's depth under the top": 0.0}, {"part": "Al on Sc's site", "site's depth under the top": 0.0}, {"part": "Sc on Al's site", "site's depth under the top": 0.1, "moment": 0.69}], "the parts' distances from each other, from an antisite's lattice site": [4.09, 2.89, 2.89]}}, {"form": 4, "energy, eV": {"r²SCAN": 2.21, "PBEsol": 2.13, "RPBE": 2.01}, "in r²SCAN": {"parts": [{"part": "Al vacancy", "site's depth under the top": 0.1}, {"part": "Al on Sc's site", "site's depth under the top": 0.0}, {"part": "Al on Sc's site", "site's depth under the top": 0.0}, {"part": "Sc on Al's site", "site's depth under the top": 0.1, "moment": 0.54}], "the parts' distances from each other, from an antisite's lattice site": [2.89, 2.89, 4.09, 4.09, 2.89, 2.89]}}], "hops, with energies likewise": [{"hop": 1, "from form": 1, "to form": 2, "moves": ["Al goes 2.79 Å, from Al's site to Sc's site"], "saddle, eV": {"r²SCAN": 1.19, "PBEsol": 1.02, "RPBE": 1.02}}, {"hop": 2, "from form": 3, "to form": 2, "moves": ["Sc goes 2.66 Å, from Al's site to Sc's site"], "saddle, eV": {"r²SCAN": 2.04, "PBEsol": 1.92, "RPBE": 1.85}}, {"hop": 3, "from form": 3, "to form": 4, "moves": ["Al goes 2.66 Å, from Al's site to Sc's site"], "saddle, eV": {"r²SCAN": 2.43, "PBEsol": 2.26, "RPBE": 2.17}, "r²SCAN Vineyard prefactor from form 1, THz": 1200.0}], "directions": {"in any direction": {"the hops in one period of r²SCAN's route, each in some orientation and sense": [3, 3, 2, 1, 1, 2], "limiting hop": {"r²SCAN": 3, "PBEsol": 3, "RPBE": 3}, "migration barrier, eV": {"r²SCAN": 2.43, "PBEsol": 2.26, "RPBE": 2.17, "spread": "0.27 eV, or 12% of their mean size"}, "activation energy, with its formation, eV": {"r²SCAN": 2.99, "PBEsol": 2.82, "RPBE": 2.65, "spread": "0.34 eV, or 12% of their mean size"}, "rates": {"r²SCAN unstable mode, i THz": 2.9, "r²SCAN Vineyard prefactor from form 1, in the fixed cell, THz": 1200.0, "log10 of the passages over one such saddle each way, per second, over the number of defects in the lowest form": {"100 °C": {"r²SCAN": -17.8, "PBEsol": -15.4, "RPBE": -14.2, "spread": 3.6}, "300 °C": {"r²SCAN": -6.3, "PBEsol": -4.8, "RPBE": -4.0, "spread": 2.3}, "400 °C": {"r²SCAN": -3.1, "PBEsol": -1.8, "RPBE": -1.1, "spread": 2.0}}}, "log10 of the defect's own diffusion coefficient at 300 °C, in cm²/s": {"r²SCAN": -21.1, "PBEsol": -19.6, "RPBE": -18.8}, "log10 of δD, in cm³/s": {"100 °C": {"r²SCAN": -47.6, "PBEsol": -45.1, "RPBE": -42.9, "spread": 4.7}, "300 °C": {"r²SCAN": -33.5, "PBEsol": -31.9, "RPBE": -30.4, "spread": 3.1}, "400 °C": {"r²SCAN": -29.5, "PBEsol": -28.2, "RPBE": -27.0, "spread": 2.5}}, "limiting saddle, in r²SCAN": {"moving atoms": [{"element": "Al", "off the straight line": 0.33, "neighbours": {"Al": "1 at 2.69, 2 at 2.77", "Sc": "1 at 2.89, 1 at 3.37"}, "Bader charge": -0.23}], "structure": {"elements, in order": "Al24Sc8Al32Sc15", "positions": [[2.0433, 2.0433, 6.5], [8.1733, -6.13, 8.5433], [2.0433, 0.0, 8.5433], [6.13, -2.0433, 6.5], [4.0866, -2.0433, 8.5433], [6.13, -4.0866, 8.5433], [6.13, 2.0433, 6.5], [4.0866, 2.0433, 8.5433], [6.13, 0.0, 8.5433], [6.13, 6.13, 6.5], [12.2599, -2.0433, 8.5433], [6.13, 4.0866, 8.5433], [10.2166, -2.0433, 6.5], [8.1733, -2.0433, 8.5433], [10.2166, -4.0866, 8.5433], [10.2166, 2.0433, 6.5], [8.1733, 2.0433, 8.5433], [10.2166, 0.0, 8.5433], [2.0433, -2.0433, 6.5], [8.1733, 6.13, 8.5433], [10.2166, 4.0866, 8.5433], [6.13, -6.13, 6.5], [12.2599, 2.0433, 8.5433], [14.3032, 0.0, 8.5433], [0.0, 0.0, 6.5], [4.0866, -4.0866, 6.5], [4.0866, 0.0, 6.5], [4.0866, 4.0866, 6.5], [8.1733, -4.0866, 6.5], [8.1733, 0.0, 6.5], [8.1733, 4.0866, 6.5], [12.2599, 0.0, 6.5], [2.0468, 2.0318, 10.6558], [8.2533, -6.1286, 12.783], [2.0787, 0.0012, 12.7091], [0.0618, -0.1778, 14.6189], [6.1265, -2.0432, 10.6269], [4.0876, -2.06, 12.6233], [6.1482, -4.0811, 12.6935], [6.0474, -1.9222, 14.6561], [6.1044, 2.0443, 10.6212], [4.026, 2.0176, 12.7471], [6.0591, 0.0186, 12.7025], [5.8363, 1.8523, 14.7593], [6.1345, 6.1254, 10.6398], [12.2757, -2.024, 12.6819], [6.0969, 4.0608, 12.6764], [6.2086, 6.1916, 14.6381], [10.2176, -2.043, 10.6337], [8.1673, -2.0178, 12.6837], [10.2267, -4.1674, 12.8006], [10.2254, -2.0178, 14.6195], [10.2154, 2.0545, 10.6489], [8.1343, 2.0259, 12.6802], [10.222, 0.0281, 12.6819], [10.2204, 2.0945, 14.6081], [2.0426, -2.04, 10.6337], [8.1711, 6.0821, 12.6779], [10.2038, 4.1361, 12.7456], [3.549, -0.7646, 14.9208], [6.152, -6.1237, 10.6394], [12.289, 2.0566, 12.7012], [14.3217, 0.0289, 12.6914], [6.2705, -6.1754, 14.7045], [0.0047, -0.0045, 10.5945], [4.0875, -4.0971, 10.615], [4.1544, -4.0779, 14.7451], [4.081, -0.0025, 10.554], [2.1266, 1.7502, 15.0528], [4.0728, 4.0956, 10.6119], [4.1781, 4.2111, 14.7801], [8.1875, -4.0831, 10.6245], [8.1031, -3.9363, 14.7881], [8.1728, 0.0049, 10.6109], [8.1924, 0.041, 14.7472], [8.1668, 4.0736, 10.6153], [8.0325, 3.9577, 14.7554], [12.2645, 0.0106, 10.6144], [12.2485, 0.0292, 14.7541]]}}}}, "for reference, copper's vacancy on (111), calculated alike": {"migration barrier, eV": {"r²SCAN": 0.74, "PBEsol": 0.75, "RPBE": 0.63}, "activation energy, with its formation, eV": {"r²SCAN": 1.61, "PBEsol": 1.68, "RPBE": 1.35}}, "doubts": ["Some of these results are doubtful; see the notes after them."], "notes_on_the_results": {"doubts": ["The search found other magnetic states, lower by up to 0.10 eV in r²SCAN. Their energies are used, but their structures weren't relaxed again. r²SCAN tends to overstate metals' magnetism."]}, "run_times": ["r²SCAN relaxation of the crystal, and its stresses in each functional, in the DFT code (4 atoms): 18 s on 16 vCPUs (AMD EPYC).", "r²SCAN relaxation of the clean face in the DFT code (10 atoms): 5 s on 16 vCPUs (AMD EPYC).", "r²SCAN relaxation (80 atoms): 12 s on 16 vCPUs (AMD EPYC).", "r²SCAN single point, with a search for lower electronic states, in the DFT code (80 atoms): 192 s on 16 vCPUs (AMD EPYC).", "PBEsol single point, with a search for lower electronic states, in the DFT code (80 atoms): 103 s on 16 vCPUs (AMD EPYC).", "RPBE single point, with a search for lower electronic states, in the DFT code (80 atoms): 127 s on 16 vCPUs (AMD EPYC).", "r²SCAN vibrations in the DFT code, 3 runs (79 to 80 atoms): 16 to 214 s each on one H200.", "search for forms and paths on a learned potential (79 atoms): 232 s on 16 vCPUs (AMD EPYC).", "r²SCAN single points on proposed structures in the DFT code, 2 runs (79 atoms): 67 to 146 s each on 16 vCPUs (AMD EPYC).", "r²SCAN relaxation, 4 runs (79 atoms): 8 to 15 s each on one H200.", "r²SCAN climbing-image elastic band in the DFT code, 4 runs (79 atoms): 17 to 27 s each on one H200.", "r²SCAN single point, with a search for lower electronic states, in the DFT code, 2 runs (79 atoms): 18 to 19 s each on one H100.", "PBEsol single point, with a search for lower electronic states, in the DFT code, 5 runs (79 atoms): 13 to 19 s each on one H200.", "RPBE single point, with a search for lower electronic states, in the DFT code, 7 runs (79 atoms): 12 to 37 s each on one H200.", "r²SCAN single point, with a search for lower electronic states, in the DFT code, 5 runs (79 atoms): 17 to 35 s each on one H200.", "PBEsol single point, with a search for lower electronic states, in the DFT code, 2 runs (79 atoms): 14 to 17 s each on one H100."]}